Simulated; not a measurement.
{"formula": "CaYCo4P4", "space_group": "P4/mmm", "property": "optical response and colour of a metal", "method": {"name": "r²SCAN", "program": "dft", "known_error": "In our tests on 21 metals, its reflectance near 633 nm missed the measured one by 4 percentage points in the median, but by 19 to 28 in copper, TiN and AuAl₂, and in an earlier test by 38 in VN."}, "notes": ["The spectrum is that of independent particles, without local fields or spin–orbit coupling. The free electrons' damping isn't calculated, but taken as 0.1 eV. The transitions between bands are smeared by 0.1 eV, and their lifetimes, which would smooth peaks and dips, are left out.", "A reflectance is a flat surface's at normal incidence, and the colour is that of its mirror reflection in daylight. They and ε are means over polarisations. The film is free-standing and has that mean ε, and the sunlight is AM1.5G. The sphere is far smaller than the wavelength, and a value for a range is a mean over photon energy.", "These are the figures of the magnetic order that is given, and can change much with that order. The plasma energy and colour can be far off if the moments are false.", "The lowest plasmon is taken as the first energy at which ε₁ rises through zero with an ε₂ under 2, or under 5 if that zero is sharp. The strongest peak of energy loss can lie far higher. Over 8 eV ε₁ often grazes zero, so the plasmon can be many eV wide, and another zero could have counted. Its energy hasn't been tested against measurement.", "The remaining notes are on the crystal's structure and ground state.", "r²SCAN can give a metal moments that are too large, or that the real one lacks, and can choose the wrong order."], "values": {"unscreened_plasma_energy_of_free_electrons_eV": 4.05, "least_unscreened_plasma_energy_over_polarisations_eV": 3.8, "polarisation_of_plasmon_and_onset": "along c", "lowest_plasmon_eV": 18.65, "interband_onset_eV": null, "reflectance_percent": {"450 nm": 40, "550 nm": 45, "633 nm": 47, "650 nm": 47}, "permittivity_at_633_nm": {"ε1": 3.7, "ε2": 15}, "interband_ε2": {"0.5 eV": 32, "0.75 eV": 25, "1 eV": 22, "1.25 eV": 17, "1.5 eV": 15, "2 eV": 15, "3 eV": 9.7, "5 eV": 9.0}, "colour_CIELAB": {"L*": 73, "a*": 0, "b*": 5, "C*": 5}, "sunlight_absorbed_by_an_opaque_piece_percent": 50, "daylight_through_a_10_nm_film_percent": 31, "width_of_hyperbolic_range_eV": 0.0, "absorption_of_a_small_sphere_in_water_um2_per_um3": {"400 to 700 nm": 18, "700 to 1350 nm": 7.4}, "mean_interband_ε2_from_800_to_2500_nm": 21}, "structure": {"cell": {"a": 3.84, "c": 9.391}, "sites": [["Ca", "1a", 0, 0, 0], ["Y", "1d", 0.5, 0.5, 0.5], ["Co", "4i", 0, 0.5, 0.2524], ["P", "2g", 0, 0, 0.3698], ["P", "2h", 0.5, 0.5, 0.1315]], "relaxed_in": "r²SCAN", "starting_structure": "a guess, made by putting other elements into another crystal's structure, and relaxing or resizing it with learned potentials"}, "ground_state": {"method": "r²SCAN", "program": "dft", "energy_above_hull_meV_per_atom": 0, "magnetic_order": "ferromagnetic"}, "notes_on_the_results": {"notes": ["The free electrons' plasma energy is 4.05 eV (3.8 across c and 4.5 along c). The plasmon is given for light polarised along c, where the crystal conducts best. That polarisation's ε₁ first rises through zero at 2.28 eV, but with an ε₂ of 9.4 that is too damped to count as a plasmon. The lowest zero that is sharp, or has little loss, is the plasmon at 18.65 eV.", "Up to 8 eV, the mean ε₂ of the transitions between bands has a local peak of 10 at 4.2 eV. For light polarised along c, the ε₂ of the transitions between bands is already over 1 at 0.3 eV, the lowest energy that is looked at, so no onset is given. A clear window, in which it stays under 1 just above the plasmon, is looked for only where the plasmon lies under 5 eV.", "At 633 nm, by axis, ε is 6.2 + 17i across c and −1.2 + 12i along c.", "The absorption of a small sphere of it in water has no strong, clear peak between 0.5 and 5 eV, but rises to 45 μm² per μm³ by 5 eV. The sphere's plasmon needs ε₁ near −3.5 and a small ε₂.", "From 6.60 eV to 8 eV, the highest that is looked at, ε₁ is negative for one polarisation and positive for another, and that is the widest of several such stretches. But to count as hyperbolic it has to be larger in size than ε₂ in both, and no such range is 0.05 eV wide. Within that stretch it comes nearest at 7.49 eV, where ε is 1.6 + 7.5i across c and −1.7 + 8.0i along c."]}, "run_times": {"this_property": ["r²SCAN single point with independent-particle optics (10 atoms, 648 k-points, 324-point k-mesh for the optics, 132 bands, k·p interpolation between the k-points, spin-polarised): 2.5 min on 4 vCPUs (AMD EPYC)."]}}